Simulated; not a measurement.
{"formula": "CsHg2Cl5", "space_group": "P2_1/m", "property": "Bader charges", "method": {"name": "r²SCAN+rVV10, with Bader's analysis of the density", "program": "our DFT code", "known_error": "In our tests on over 100 crystals, our DFT code's and VASP's mean charges of an element differed by 0.01 e in the median, and by about 0.3 e at most, in perchlorates, where our DFT code's match a calculation with all the electrons."}, "notes": ["Sites are numbered by element in the order of the structure's list, and are given only where an element's atoms differ by 0.05 e or more.", "A Bader charge is not an oxidation state: in a salt it's usually smaller, and in an alloy it also counts how the atoms share the space.", "Our own script averages the atoms' charges, and gives any maximum of the density on a bond between two like atoms of a non-metal or metalloid to those atoms.", "The values leave out spin–orbit coupling.", "The remaining notes are on the crystal's structure and ground state.", "The gap of a halide in r²SCAN+rVV10 is typically 25 to 35% too narrow, by our tests."], "caution": "The crystal's structure or ground state is in some doubt; see the notes after the results.", "structure": {"cell": {"a": 8.2, "b": 6.042, "c": 9.59, "beta": 102.55}, "sites": [["Cs", "2e", 0.0259, 0.25, 0.218], ["Hg", "2e", 0.4643, 0.25, 0.8747], ["Hg", "2e", 0.6481, 0.25, 0.4858], ["Cl", "2e", 0.1896, 0.25, 0.9032], ["Cl", "2e", 0.3673, 0.25, 0.5264], ["Cl", "2e", 0.5741, 0.25, 0.2004], ["Cl", "2e", 0.7396, 0.25, 0.8475], ["Cl", "2e", 0.94, 0.25, 0.5603]], "relaxed_in": "r²SCAN+rVV10", "starting_structure": "a calculated one from the Open Quantum Materials Database"}, "values": {"mean_charges_e": {"Cs": 0.88, "Hg": 0.89, "Cl": -0.53}, "charges_of_unlike_sites_e": {"Cl1": -0.51, "Cl2": -0.51, "Cl3": -0.63, "Cl4": -0.5, "Cl5": -0.5}, "mean_basin_volumes_Å3": {"Cs": 37.0, "Hg": 22.3, "Cl": 30.0}}, "ground_state": {"method": "r²SCAN+rVV10", "program": "our DFT code", "energy_above_hull_meV_per_atom": 1, "magnetic_order": "none"}, "notes_on_the_results": {"notes": ["The remaining notes are on the crystal's structure and ground state.", "The crystal's relaxation moved far from the starting structure."]}, "run_times": {"this_property": ["Our DFT code, r²SCAN+rVV10 single point with Bader charges (16 atoms, 80 k-points): 13 s on 16 vCPUs (Intel Xeon)."]}}